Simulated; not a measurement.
{"formula": "Li4Sm3Ge4", "space_group": "Immm", "property": "Raman spectrum", "method": {"name": "harmonic modes at Γ, from force constants by perturbation theory in r²SCAN", "program": "Our DFT code, with our own scripts for the modes and their symmetries", "known_error": "In our tests on 8 metals, half of 23 measured Raman lines were met within 2.1%, but three were 13 to 15% off."}, "notes": ["Only a few kinds of bond are examined in naming a mode's motion, so it may also stretch others.", "The lines' areas aren't calculated.", "The k-points can move a metal's low modes far: in our tests a denser mesh raised one by half in one metal, and made a large imaginary one real in another.", "Our tests of these vibrations against measurement had no crystal with a partly filled 4f shell in the core.", "The remaining notes are on the crystal's structure and ground state.", "Sm is calculated as trivalent, with its 4f electrons held in the core, so their moment and levels are left out. Its PAW file is pslibrary's, regenerated with an added f projector that was set by agreement with VASP."], "caution": "Some of these results are doubtful; see the notes after them.", "structure": {"cell": {"a": 4.373, "b": 6.771, "c": 14.551}, "sites": [["Li", "8l", 0, 0.3094, 0.3282], ["Sm", "2a", 0, 0, 0], ["Sm", "4j", 0.5, 0, 0.3692], ["Ge", "4h", 0, 0.1857, 0.5], ["Ge", "4i", 0, 0, 0.2134]], "relaxed_in": "r²SCAN", "starting_structure": "a measured one from the Crystallography Open Database"}, "values": {"lines_allowed_by_symmetry": 15, "strongest_line_cm-1": null, "strongest_line_percent_of_area": null, "strongest_line_efficiency_1e-9_per_cm_per_sr": null, "total_efficiency_1e-9_per_cm_per_sr": null, "lines": [{"frequency_cm-1": 69, "symmetry": "B3g", "kinetic_energy_and_motion": "Sm 69%, Ge 28%; stretches Sm–Ge"}, {"frequency_cm-1": 94, "symmetry": "B2g", "kinetic_energy_and_motion": "Sm 94%; stretches Sm–Ge"}, {"frequency_cm-1": 111, "symmetry": "Ag", "kinetic_energy_and_motion": "Sm 91%"}, {"frequency_cm-1": 114, "symmetry": "B3g", "kinetic_energy_and_motion": "Ge 69%, Sm 28%; turns Ge₂ groups"}, {"frequency_cm-1": 126, "symmetry": "B2g", "kinetic_energy_and_motion": "Ge 90%"}, {"frequency_cm-1": 127, "symmetry": "B1g", "kinetic_energy_and_motion": "Ge 100%; turns Ge₂ groups"}, {"frequency_cm-1": 138, "symmetry": "B3g", "kinetic_energy_and_motion": "Ge 98%"}, {"frequency_cm-1": 142, "symmetry": "Ag", "kinetic_energy_and_motion": "Ge 91%; stretches Sm–Ge"}, {"frequency_cm-1": 227, "symmetry": "Ag", "kinetic_energy_and_motion": "Ge 99%; stretches Ge–Ge"}, {"frequency_cm-1": 299, "symmetry": "B3g", "kinetic_energy_and_motion": "Li 96%"}, {"frequency_cm-1": 357, "symmetry": "Ag", "kinetic_energy_and_motion": "Li 98%"}, {"frequency_cm-1": 378, "symmetry": "B1g", "kinetic_energy_and_motion": "Li 100%"}, {"frequency_cm-1": 414, "symmetry": "B3g", "kinetic_energy_and_motion": "Li 98%"}, {"frequency_cm-1": 414, "symmetry": "B2g", "kinetic_energy_and_motion": "Li 94%"}, {"frequency_cm-1": 457, "symmetry": "Ag", "kinetic_energy_and_motion": "Li 99%"}], "optical_modes_by_where_symmetry_allows_them": {"Raman": "5Ag + 2B1g + 3B2g + 5B3g", "infrared": "5B1u + 5B2u + 4B3u", "neither Raman nor infrared": "Au"}}, "ground_state": {"method": "r²SCAN", "program": "our DFT code", "energy_above_hull_meV_per_atom": 0, "magnetic_order_without_4f_moments": "none"}, "notes_on_the_results": {"notes": ["In r²SCAN the crystal has no gap, so any laser would be in resonance.", "A separate calculation of its harmonic spectrum, by frozen waves, found no imaginary mode at its own wavevectors."]}, "run_times": {"this_property": ["Our DFT code, r²SCAN DFPT Γ-point phonons with their ground state (11 atoms, 432 k-points): 7.7 min on 16 vCPUs (AMD EPYC)."]}}